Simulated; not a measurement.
{"formula": "Ba3Si2As4", "space_group": "C2/c", "property": "point defect", "of": {"defect": "Se on As's site", "site": ["As", "8f", 0.2394, 0.4276, 0.2545]}, "method": {"name": "r²SCAN+rVV10 supercell at one k-point, searched from several starting structures in PBEsol, corrected for its size, and set against HSE06's band edges", "program": "VASP 6.6.1, with our DFT code for the band edges and the permittivity, and pydefect 0.10.1 for the correction", "known_error": "Twenty donors' levels were 0.15 eV from measured ones on average, but the seven deeper than 0.1 eV were 0.4 off and the worst 1.4; formation energies were 0.5 eV off for Schottky and Frenkel pairs, nearly all in halides, and a like calculation of neutral oxygen vacancies was 0.8 eV off."}, "notes": ["Only the nearest neighbours are listed, so longer bonds may be left out."], "caution": "Some of these results are doubtful; see the notes after them.", "values": {"host_band_gap_eV": 1.32, "stable_charges": [1, 0], "transition_levels": [{"charges": "+1/0", "above_valence_band_eV": 1.31, "below_conduction_band_eV": 0.02, "kind": "shallow donor"}], "formation_energy_with_fermi_level_at_valence_band_top_eV": {"+1": -0.05, "0": 1.25}, "formation_energy_with_fermi_level_in_mid_gap_eV": 0.61, "growth_for_these_energies": {"favours_the_defect": "most", "chemical_potentials_from_elements_at_0_K_eV": {"Se": -2.41, "As": -0.47}, "in_equilibrium_with": ["elemental Si", "solid BaSe from the Materials Project", "solid Ba₃Si₄As₆ (structure by analogy)"]}}, "structure": {"cell": {"a": 9.566, "b": 17.481, "c": 7.718, "beta": 122.58}, "sites": [["Ba", "4e", 0, 0.0565, 0.25], ["Ba", "4e", 0, 0.5659, 0.25], ["Ba", "4e", 0, 0.8097, 0.25], ["Si", "8f", 0.148, 0.3186, 0.3435], ["As", "8f", 0.2394, 0.4276, 0.2545], ["As", "8f", 0.2455, 0.198, 0.2945]], "relaxed_in": "r²SCAN+rVV10", "starting_structure": "a measured one from the Crystallography Open Database"}, "ground_state": {"method": "r²SCAN+rVV10", "program": "our DFT code", "energy_above_hull_meV_per_atom": 0, "magnetic_order": "none"}, "notes_on_the_results": {"notes": ["Charges from +1 to −1 were calculated, in a supercell of 54 atoms whose images lie 10.9 Å apart. There, at one mean-value k-point, away from Γ, VASP relaxed ten defect structures with PBEsol, and then, with r²SCAN+rVV10, the best at each charge that the defect held. A relaxation stops, often at its first step in the second functional, once it is predicted to gain under 4 meV more in the first or 8 meV in the second, and that gain is counted. One that runs out of steps may have up to 50 meV left. The size correction (after Kumagai and Oba) uses a static permittivity of 16 to 21 by axis. Of two sites it is on the one that is lowest at a charge of +1, by 0.41 eV in PBEsol. Its other charges were started only there, and on another site its levels may differ.", "Aligned by the mean electrostatic potential, HSE06's valence-band top lies 0.21 eV below r²SCAN+rVV10's, and its conduction-band bottom 0.15 eV above r²SCAN+rVV10's, whose gap is 0.97 eV with the supercell's settings. Unless it is said below, a deep level stays put while those edges move, so its depth changes by that edge's shift.", "The level (+1/0) is shallow: no deeper state of its electron was found by a search that began in PBEsol, and a hydrogen-like model with a calculated band mass of 0.4 free-electron masses binds it by roughly 0.017 eV.", "At a charge of +1, it has 1 Si at 2.40 Å, where As had 1 Si at 2.35 Å.", "At a charge of −1 the extra electrons spread widely from each of the search's usual starting structures that settled in PBEsol, whose conduction band lies too low. So three distorted starting structures were relaxed again at a k-point where that band lies 0.11 eV higher. The lowest structure that kept those electrons localised gave no such state back at the usual k-point, with its atoms held. A DX centre isn't ruled out.", "With the Fermi level less than 0.05 eV above the valence-band top its energy is below zero, so it would form until it had pushed the Fermi level back.", "The remaining notes are on the crystal's structure and ground state.", "At its size, the gap in r²SCAN+rVV10 is typically 20 to 40% too narrow, by our tests, and can be under half the real one."]}, "run_times": {"this_property": ["Our DFT code, r²SCAN single point (18 atoms, 3×3×3 k-mesh): 14 s on 4 vCPUs (AMD EPYC).", "Our DFT code, r²SCAN single point (18 atoms, 80 k-points): 10 s on 16 vCPUs (AMD EPYC).", "Our DFT code, r²SCAN single point with band energies, 4 runs (18 atoms, 3×3×3 k-mesh): from 8 s (bands at 15 k-points) to 19 s (bands at 71 k-points) on 16 vCPUs (AMD EPYC), summing to 46 s.", "Our DFT code, r²SCAN single point with band energies (18 atoms, 36 k-points, bands at 4 k-points): 11 s on 4 vCPUs (AMD EPYC 9R45).", "Our DFT code, HSE06 single point with band energies (18 atoms, 36 k-points, bands at 4 k-points): 2.5 min on 32 vCPUs (AMD EPYC).", "Our DFT code, r²SCAN DFPT Γ-point phonons, permittivity and Born charges with their ground state (18 atoms, 48 k-points, further k-points of its own for the field's response): 9 s on one H100 GPU.", "pydefect, finite-size charge corrections, 10 runs: 2 s each on 4 vCPUs (AMD EPYC), summing to 20 s.", "Its runs, timed or not, include those on the perfect crystal, and any on an element, but not those behind its hull of competing phases."]}}